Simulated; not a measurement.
{"formula": "V5O9", "space_group": "P-1", "property": "relaxed structure and ground state", "method": {"name": "rev-vdW-DF2", "program": "VASP 6.6.1", "in_general": "The crystal is relaxed with density functional theory in VASP, a plane-wave PAW code, using rev-vdW-DF2, a nonlocal van der Waals functional, with spin. DFT starts from a learned potential's guess (PET-MAD or PET-OMat) where that lies near the starting structure, and from the starting structure too where the guess goes far. A few collinear magnetic orders are tried wherever a moment survives, and the relaxation keeps the starting symmetry unless such an order lowers it. All this is at 0 K, for perfectly ordered crystals, without zero-point energy, spin–orbit coupling or a Hubbard U. VASP gives the energies, forces and stresses, and our own optimiser moves the atoms and the cell, with the stress corrected for the finite cutoff.", "caveats": ["This functional's exchange is a GGA's, which makes a magnetic insulator's gap far too narrow, or closes it. In our test rev-vdW-DF2 gave NiCl₂ 1.0 eV, where HSE06 gave 4.2.", "The ground state's runs didn't search the filling of the open d or f shell, so a state of lower energy, perhaps with a gap, may have been missed."]}, "notes": ["This functional's exchange is a GGA's, which makes a magnetic insulator's gap far too narrow, or closes it. In our test rev-vdW-DF2 gave NiCl₂ 1.0 eV, where HSE06 gave 4.2."], "structure": {"cell": {"a": 5.469, "b": 7.012, "c": 8.358, "alpha": 69.22, "beta": 75.22, "gamma": 70.87}, "sites": [["V", "1a", 0, 0, 0], ["V", "1c", 0, 0.5, 0], ["V", "2i", 0.2834, 0.1719, 0.5799], ["V", "2i", 0.28, 0.6748, 0.5754], ["V", "2i", 0.3416, 0.6654, 0.2048], ["V", "2i", 0.345, 0.1609, 0.2056], ["O", "2i", 0.0269, 0.6872, 0.7598], ["O", "2i", 0.0634, 0.7036, 0.4193], ["O", "2i", 0.0871, 0.6934, 0.0789], ["O", "2i", 0.2599, 0.9653, 0.1381], ["O", "2i", 0.2842, 0.99, 0.8003], ["O", "2i", 0.3091, 0.9706, 0.4593], ["O", "2i", 0.3749, 0.3496, 0.978], ["O", "2i", 0.4092, 0.3507, 0.3224], ["O", "2i", 0.4137, 0.3668, 0.6344]], "relaxed_in": "rev-vdW-DF2", "starting_structure": "a measured one from the Crystallography Open Database", "before_relaxation": {"space_group": "P-1", "cell": {"a": 5.472, "b": 7.002, "c": 8.352, "alpha": 69.5, "beta": 75.09, "gamma": 71.01}, "sites": [["V", "1a", 0, 0, 0], ["V", "1c", 0, 0.5, 0], ["V", "2i", 0.2776, 0.1763, 0.5753], ["V", "2i", 0.2829, 0.6731, 0.5795], ["V", "2i", 0.3466, 0.6634, 0.203], ["V", "2i", 0.35, 0.1549, 0.208], ["O", "2i", 0.0272, 0.6879, 0.7593], ["O", "2i", 0.063, 0.7005, 0.4184], ["O", "2i", 0.085, 0.6939, 0.0793], ["O", "2i", 0.2566, 0.9657, 0.1373], ["O", "2i", 0.2822, 0.9892, 0.8004], ["O", "2i", 0.3109, 0.9667, 0.4596], ["O", "2i", 0.3743, 0.3509, 0.977], ["O", "2i", 0.4056, 0.3499, 0.3226], ["O", "2i", 0.4173, 0.3655, 0.6333]]}}, "values": {"volume_Å3_per_atom": 9.99, "density_g_per_cm3": 4.74, "formation_energy_eV_per_atom": -2.521, "band_gap_eV": 0.0, "magnetic_order": "ferromagnetic", "net_spin_moment_μB_per_formula_unit": 7.0, "largest_atomic_spin_moment_μB": 1.21}, "measured": ["Measured at an unlisted temperature: a = 5.472 Å, b = 7.002 Å, c = 8.352 Å, α = 69.50°, β = 75.09° and γ = 71.01° (Journal of Solid State Chemistry, 1991; COD 1008536). The relaxed volume is the same. In the measured cell, the relaxed fractional coordinates put every atom within 0.06 Å of its measured place."], "notes_on_the_results": {"notes": ["Relaxed V₅O₉: space group P-1, 28 atoms in the primitive cell, 9.99 Å³ per atom, 4.74 g/cm³", "Neighbours: V1, V2, V3, V4, V5 and V6 have 6 O at 1.80 to 2.14 Å [VO₆ octahedron, uneven bonds, angles 77 to 106°]. O1, O2, O3, O4, O5 and O7 have 3 V at 1.80 to 2.07 Å. O6 and O9 have 4 V at 1.96 to 2.12 Å. O8 has 4 V (2 at 2.02, 1 at 2.06 and 1 at 2.14 Å). The shortest V–V distance is 2.77 Å.", "Formation energy: −2.521 eV per atom, from bcc V (space group Im-3m) and O₂ molecules.", "Magnetism: ferromagnetic, with a net moment of 7.00 μB per formula unit (μ₀M = 0.583 T). The moments within atomic spheres, whose radii are about 0.4 of each atom's shortest bond and so grow with it, are V1 1.18, V2 1.21, V3 0.97, V4 1.04, V5 1.08, V6 1.15, O1 −0.07, O2 −0.06, O3 −0.05, O4 −0.07, O5 −0.06, O7 −0.06 μB.", "This is the lowest state found from 25 collinear starts. On the structure relaxed from parallel spins, rougher runs with fewer k-points give the states these energies in meV per V, by the share of pairs that are opposed: parallel, 0; all of V3–V4 at 2.77 Å, none of V3–V6 at 2.93 Å, none of V4–V5 at 2.99 Å, none of V2–V4 at 3.44 Å, none of V4–V6 at 3.48 Å and none of V2–V5 at 3.57 Å, +26; none of V3–V4 at 2.77 Å, all of V3–V6 at 2.93 Å, none of V4–V5 at 2.99 Å, none of V2–V4 at 3.44 Å, none of V4–V6 at 3.48 Å and none of V2–V5 at 3.57 Å, +37. With each relaxed and with the full k-points, the best other state lies 22 meV per V higher. The list leaves out further states, from +40 up.", "Band gap (rev-vdW-DF2): none, so it is a metal. The density of states at the Fermi level, averaged over about 0.1 eV, is 0.49 per eV per atom. Its spin polarisation is 100%, in favour of the majority spin. It is a half-metal: the minority spin has a gap of 2.66 eV, with the Fermi level 2.50 eV above the gap's lower edge."]}, "run_times": {"this_calculation": ["The learned potential PET-OMat, first guess at the structure, which DFT may not use (28 atoms): 11 s on 4 vCPUs (AMD EPYC).", "VASP, rev-vdW-DF2 single point, 32 runs: from 2.5 min (28 atoms, 60 k-points, light settings) to 6.0 h (56 atoms, 30 k-points, spin-polarised, light settings) on 32 vCPUs, summing to 24 h.", "The learned potential PET-OMat, finite-difference Hessian to precondition DFT's relaxation, 4 runs: from 16 s to 31 s (both of those: 56 atoms) on 4 vCPUs, summing to 80 s.", "VASP, rev-vdW-DF2 relaxation, 4 runs (spin-polarised): from 81 min (28 atoms, 90 k-points, 7 steps) to 7.2 h (56 atoms, 96 k-points, 5 steps) on 32 vCPUs (AMD EPYC), summing to 20 h.", "VASP, rev-vdW-DF2 single point with band energies (28 atoms, 192 k-points, bands at 304 k-points, spin-polarised): 80 min on 32 vCPUs (AMD EPYC).", "Together these used 1437 vCPU-hours."]}}